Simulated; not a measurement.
{"formula": "BiCdS2Br", "space_group": "C2/m", "property": "point defect", "of": {"defect": "Tb on Cd's site", "site": ["Cd", "2c", 0, 0, 0.5]}, "method": {"name": "HSE06 supercell at one k-point, with the atoms held where r²SCAN left them after a search in PBEsol, and corrected for its size, with the 4f electrons of Tb held in the core, as many as Tb³⁺ has", "program": "VASP 6.6.1, with our DFT code for the band gap and the permittivities, and pydefect 0.10.1 for the correction", "known_error": "This sort of defect wasn't checked systematically, but donors' levels deeper than 0.1 eV were 0.3 eV from measured ones on average, and anion vacancies' 0.5 eV; any level at which the 4f shell of Tb gains or loses an electron is missing, and so is any charge that needs one."}, "notes": ["Charges from +1 to −1 were calculated, in a supercell of 50 atoms whose images lie 9.7 Å apart. There, at one mean-value k-point, away from Γ, VASP relaxed eleven defect structures with PBEsol, and then, with r²SCAN, the best at each charge that the defect held. A relaxation stops, often at its first step in the second functional, once it is predicted to gain under 4 meV more in the first or 8 meV in the second, and that gain is counted. One that runs out of steps may have up to 50 meV left. The size correction (after Kumagai and Oba) uses a static permittivity of 15 to 53 by axis. Of two sites it is on the one that is lowest at a charge of +1, by 0.20 eV in PBEsol. Its other charges were started only there, and on another site its levels may differ.", "Only the nearest neighbours are listed, so longer bonds may be left out.", "A shallow level's depth isn't the hybrid's own, since the model takes its mass and permittivity from the study in r²SCAN. In such a compound of Bi, HSE06's gap may be too wide as well as too narrow, and the levels' depths err with it.", "The remaining notes are on the crystal's structure and ground state.", "Without spin–orbit coupling, the gap in r²SCAN of a compound of Pb, Bi or Po can be far wider than the real one, as it is in PbTe and Bi₂Te₃.", "With spin–orbit coupling a gap in r²SCAN is usually too narrow, so it needn't be nearer the real one than the gap without."], "caution": "Some of these results are doubtful; see the notes after them.", "values": {"host_band_gap_eV": 2.58, "stable_charges": [1, 0], "further_charges_may_be_stable": true, "transition_levels": [{"charges": "+1/0", "above_valence_band_eV": 2.58, "below_conduction_band_eV": 0.0, "kind": "shallow donor"}]}, "structure": {"cell": {"a": 13.073, "b": 4.03, "c": 9.656, "beta": 91.58}, "sites": [["Bi", "4i", 0.283, 0, 0.1941], ["Cd", "2a", 0, 0, 0], ["Cd", "2c", 0, 0, 0.5], ["S", "4i", 0.0812, 0, 0.7564], ["S", "4i", 0.3563, 0, 0.9464], ["Br", "4i", 0.3625, 0, 0.57]], "relaxed_in": "r²SCAN", "starting_structure": "a measured one from the Crystallography Open Database"}, "ground_state": {"method": "r²SCAN", "program": "our DFT code", "energy_above_hull_meV_per_atom": 0, "magnetic_order": "none"}, "notes_on_the_results": {"notes": ["VASP then ran HSE06 on two of the defect's structures and on the perfect cell, with the atoms held. Those are the states that were stable in r²SCAN or might become so, and the hybrid hasn't tested any other charge. The valence-band top is the perfect cell's highest level, moved by r²SCAN's step from its k-point to the true top, and the gap of 2.6 eV is HSE06's by our DFT code. These values leave out spin–orbit coupling, which narrows the ground state's gap by 0.43 eV.", "As the Fermi level rises through the gap, the defect's charge goes from +1 to 0. (+1/0) is shallow: no deeper state of its electron was found, and a hydrogen-like model with a calculated band mass of 0.41 free-electron masses binds it by under 0.01 eV. No negative state was found to be stable in the gap.", "Counting from the valence-band top, the study from r²SCAN's energies, in the same gap, has (+1/0) shallow, under 0.01 eV from the conduction-band bottom by a hydrogen-like model.", "At a charge of +1, it has 2 S at 2.73 Å and 4 Br at 2.80 Å, where Cd had 2 S at 2.67 Å and 4 Br at 2.80 Å.", "In HSE06 some of the charge is in a band at a charge of 0, so that state is left out.", "The 4f electrons of Tb are held in the core, so any band edge, level or trapping that they would bring is left out. At a charge of −1 the extra electrons spread widely from each of the search's usual starting structures that settled in PBEsol, whose conduction band lies too low. So four distorted starting structures were relaxed again at a k-point where that band lies 0.29 eV higher. None gave a settled structure with those electrons localised in the gap. A DX centre isn't ruled out.", "These further numbers aren't settled. A state at a charge of 0 isn't counted, since some of the charge is in a band. If it is counted, then by HSE06's own states, at +1 and 0, (+1/0) lies 0.01 eV inside the conduction band. The energy of so spread an electron depends on the cell. At its one k-point, the perfect crystal's lowest empty level lies 0.19 eV above the conduction-band bottom, and the electron gains up to 0.10 eV by exchange with itself."]}, "run_times": {"this_property": ["Our DFT code, r²SCAN single point, 2 runs (10 atoms): 8 s (40 k-points) and 15 s (162 k-points) on 4 vCPUs (AMD EPYC).", "Our DFT code, HSE06 single point with band energies (10 atoms, 48 k-points, bands at 1 k-point): 42 s on 16 vCPUs (AMD EPYC).", "Our DFT code, r²SCAN single point with band energies (10 atoms, 96 k-points, bands at 4 k-points): 19 s on 4 vCPUs (Intel Xeon).", "Our DFT code, r²SCAN DFPT Γ-point phonons, permittivity and Born charges with their ground state (10 atoms, 60 k-points, further k-points of its own for the field's response): 53 s on 16 vCPUs (AMD EPYC).", "pydefect, finite-size charge corrections, 11 runs: 2 to 3 s each on 4 vCPUs, summing to 24 s.", "Its runs, timed or not, include those on the perfect crystal, and the semilocal search for the defect's structures."]}}